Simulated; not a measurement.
{"formula": "CaSi2O5", "space_group": "P-1", "property": "point defect", "of": {"defect": "Cl on O's site", "site": ["O", "2i", 0.0696, 0.199, 0.387]}, "method": {"name": "r²SCAN supercell at one k-point, searched from several starting structures in PBEsol, relaxed in VASP, given its energies by single points in our DFT code, corrected for its size, and set against HSE06's band edges", "program": "VASP 6.6.1 for the supercells' structures, with our DFT code for their energies, our DFT code for the band edges and the permittivity, and pydefect 0.10.1 for the correction", "known_error": "Twenty donors' levels were 0.15 eV from measured ones on average, but the seven deeper than 0.1 eV were 0.4 off and the worst 1.4; formation energies were 0.5 eV off for Schottky and Frenkel pairs, nearly all in halides, and a like calculation of neutral oxygen vacancies was 0.8 eV off. All those tests but the oxygen vacancies' had VASP's energies for the supercells, and not our DFT code's. The cells weren't relaxed again in our DFT code, which would usually change the energies only slightly."}, "notes": ["The remaining notes are on the crystal's structure and ground state.", "The measured crystal that matches it was made under high pressure, and may be only metastable at normal pressure.", "The gap in r²SCAN is typically 20 to 30% too narrow, by our tests."], "caution": "Some of these results are doubtful; see the notes after them.", "structure": {"cell": {"a": 6.52, "b": 7.243, "c": 7.55, "alpha": 69.52, "beta": 81.62, "gamma": 84.79}, "sites": [["Ca", "2i", 0.113, 0.5291, 0.2134], ["Ca", "2i", 0.318, 0.9587, 0.3202], ["Si", "1a", 0, 0, 0], ["Si", "1h", 0.5, 0.5, 0.5], ["Si", "2i", 0.1581, 0.1841, 0.5785], ["Si", "2i", 0.3, 0.7468, 0.778], ["Si", "2i", 0.3739, 0.3015, 0.93], ["O", "2i", 0.025, 0.8477, 0.2417], ["O", "2i", 0.0696, 0.199, 0.387], ["O", "2i", 0.1204, 0.8054, 0.9339], ["O", "2i", 0.2167, 0.496, 0.9002], ["O", "2i", 0.2496, 0.3998, 0.5386], ["O", "2i", 0.2537, 0.1002, 0.9853], ["O", "2i", 0.3263, 0.9985, 0.6338], ["O", "2i", 0.3846, 0.6893, 0.5809], ["O", "2i", 0.4499, 0.6573, 0.2554], ["O", "2i", 0.4779, 0.2761, 0.1231]], "relaxed_in": "r²SCAN", "starting_structure": "a measured one from the Crystallography Open Database"}, "values": {"host_band_gap_eV": 6.94, "stable_charges": [1, -1], "transition_levels": [{"charges": "+1/-1", "above_valence_band_eV": 4.99, "below_conduction_band_eV": 1.95}], "formation_energy_with_fermi_level_at_valence_band_top_eV": {"+1": -1.51, "0": 4.07, "-1": 8.47}, "formation_energy_with_fermi_level_in_mid_gap_eV": 1.96, "growth_for_these_energies": {"favours_the_defect": "most", "chemical_potentials_from_elements_at_0_K_eV": {"Cl": -2.73, "O": -4.53}, "in_equilibrium_with": ["the phases into which the crystal would decompose, in its place", "elemental Si", "solid SiO₂ from the Materials Project", "solid CaSiO₃ from the Materials Project", "solid Ca₂SiO₃Cl₂ from the Materials Project"]}}, "ground_state": {"method": "r²SCAN", "program": "our DFT code", "energy_above_hull_meV_per_atom": 62, "magnetic_order": "none"}, "notes_on_the_results": {"notes": ["Charges from +1 to −1 were calculated, in a supercell of 128 atoms whose images lie 10.4 Å apart. There, at one mean-value k-point, away from Γ, VASP relaxed 13 defect structures with PBEsol, and then, with r²SCAN, the best at each charge that the defect held. A relaxation stops, often at its first step in the second functional, once it is predicted to gain under 4 meV more in the first or 8 meV in the second, and that gain is counted. One that runs out of steps may have up to 50 meV left. The size correction (after Kumagai and Oba) uses a static permittivity of 8.5 to 10.2 by axis. Of three sites it is on the one that is lowest at a charge of +1, by 0.55 and 1.71 eV in PBEsol. Its other charges were started only there, and on another site its levels may differ. Of the ten sites that O has, only three were calculated.", "Aligned by the mean electrostatic potential, HSE06's valence-band top lies 0.86 eV below r²SCAN's, and its conduction-band bottom 0.22 eV above r²SCAN's, whose gap is 5.85 eV with the supercell's settings. Unless it is said below, a deep level stays put while those edges move, so its depth changes by that edge's shift.", "The formation energies and levels are from single points in our DFT code with r²SCAN, at the same k-point, on the structures that VASP relaxed: the perfect cell's and the defect's at charges of +1, 0 and −1. The elements' energies are our DFT code's too, as the chemical potentials are. The structures, the spins and the orbitals that decide which states count are VASP's. So are r²SCAN's own gap and band edges above.", "The level (+1/−1) takes more than one electron at once (negative U), and there the charge 0 lies 0.59 eV higher.", "At a charge of +1, it has 1 Si at 2.10 Å and 2 Ca at 2.58 to 2.68 Å, where O had 1 Si at 1.60 Å and 2 Ca at 2.31 to 2.40 Å. At a charge of −1, it has 2 Si at 2.43 to 2.88 Å, 3 Ca at 2.55 to 2.84 Å and 8 O at 2.74 to 2.94 Å, where O had 1 Si at 1.60 Å, 2 Ca at 2.31 to 2.40 Å and 5 O at 2.58 to 2.94 Å, and lies 0.4 Å off the site, and one Si atom has moved 1.0 Å away from the defect's site.", "These energies put the crystal 62 meV per atom above its competing phases of other formulas, so it is taken as level with them, which narrows the chemical potentials' range or fixes them.", "Cl₂ and O₂ are taken as no richer than at 1000 K and 1 bar, and all else is at 0 K. With the Fermi level less than 1.51 eV above the valence-band top its energy is below zero, so it would form until it had pushed the Fermi level back. No growth is in equilibrium with so unstable a crystal. Its own atoms' chemical potentials are on average 0.06 eV higher than those that are used, and one element's may be many times that, which would shift the formation energies, but not the levels. The supercell's shape and volume were held, and the strain around this Cl reaches its images, so the formation energies may be too high or too low.", "Only the nearest neighbours are listed, so longer bonds may be left out. HSE06 often makes so wide a gap too narrow, by a few tenths of an eV or, in the widest, by over 2 eV, so levels may lie further from one edge or both than is given, and one just inside the true gap may be missed. The edges' error also passes into the formation energies of charged states, and of those with a shallow or localised carrier.", "Another form of this crystal is 1 meV per atom lower, so this one may be unstable to a distortion that this supercell can't hold."]}, "run_times": {"this_property": ["Our DFT code, r²SCAN single point (32 atoms, 36 k-points): 7 s on 16 vCPUs (AMD EPYC).", "Our DFT code, HSE06 single point with band energies (32 atoms, 18 k-points, bands at 2 k-points): 1.8 min on 16 vCPUs (AMD EPYC).", "Our DFT code, r²SCAN single point with band energies (32 atoms, 60 k-points, bands at 4 k-points): 11 s on 16 vCPUs (AMD EPYC).", "Our DFT code, r²SCAN DFPT Γ-point phonons, permittivity and Born charges with their ground state (32 atoms, 36 k-points, further k-points of its own for the field's response): 86 s on 16 vCPUs (AMD EPYC).", "pydefect, finite-size charge corrections, 12 runs: 2 to 3 s each on 4 vCPUs, summing to 28 s.", "Our DFT code, r²SCAN single point, 4 runs (128 atoms, 1 k-point): from 44 s to 5.2 min (spin-polarised) on 4 vCPUs (Intel Xeon), summing to 9.4 min.", "Its runs, timed or not, include those on the perfect crystal, and any on an element, but not those behind its hull of competing phases."]}}